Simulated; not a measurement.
{"material": "amorphous SiO₂/largely crystalline HfO₂ with an oxide layer of 50% Ba and 50% Sr", "family": "dipole layers between amorphous silica and largely crystalline hafnia", "design": {"dopant": "Ba", "codopant": "Sr", "share": 50}, "added_cations_1e14_per_cm2": {"Ba": 3.63, "Sr": 3.63}, "method": "Learned potentials made this structure. NEP89 quenched the two films, and PET-MAD relaxed them, and then, with every mass set to 25 u, melted the middle of the stack at 5000 K, held it at 3200 K for 4.5 ps, cooled it to 1400 K in 9 ps and then to 100 K, and relaxed it. r²SCAN at 500 eV (PAW, Γ point, dipole correction) then relaxed it for up to 12 steps, towards 0.12 eV/Å. Atoms tagged 0 stayed where the potentials put them, and those tagged 2 moved as one body. The undoped stacks' and crystalline oxides' values were calculated beforehand in the DFT code, with the same PAW files. A threshold shift is the vacuum step of a blank, which is the same stack with a layer of HfO₂, less this stack's.", "check_against_measurements": "This method missed its check: for six elements, differences between mean shifts were 0.32 V off, where 0.25 was allowed and predicting no change gives 0.44. That supports a large change's direction, and not its size. The other quantities are unchecked. No measured shift was compared for Ba. Measured with Sr alone, in other stacks: the most negative of five caps of unknown dose (Kirsch et al., Applied Physics Letters, 2008), whose shifts were 0.25 to 0.6 V in size (Sivasubramani et al., VLSI Symposium 2007).", "limits": "There is no silicon channel, gate metal or fixed charge, and the layer was put at the interface by hand. The potentials have no explicit long-range electrostatics. PET-MAD's energies favour large dipoles more than r²SCAN's do, so it probably exaggerates differences between layers. The slab's free faces can set its gap. The melt's height is fixed by an assumed volume for each oxide, which the added thickness mostly repeats.", "note": "This is one small glass. Its step scatters from glass to glass by 0.6 to 1.2 V, depending on the layer, so only the mean of many is a prediction. A state's shares are as the DFT code divides it among the atoms, and another division would give other shares.", "zero_of_the_shifts": "The blank only adds HfO₂ to HfO₂, which should shift nothing, yet its vacuum step lies 0.26 ± 0.05 V from that of the stack with no layer, for an unknown cause. So the zero of these shifts is unsure by about that much, and those from the blank were mostly more negative than the measured ones.", "threshold_shift_of_all_cells_V": {"mean": -1.174, "standard_error": 0.09, "cells": 127, "mean_from_the_stack_with_no_layer": -0.912}, "r2SCAN": {"vacuum_step_hafnia_less_silica_eV": 0.434, "slab_gap_eV": 3.565, "highest_filled_state_shares": {"O": 0.95, "Si": 0.0, "Hf": 0.05, "Ba": 0.0, "Sr": 0.0}, "lowest_empty_state_shares": {"O": 0.68, "Si": 0.24, "Hf": 0.01, "Ba": 0.05, "Sr": 0.02}, "threshold_shift_V": -1.785, "largest_force_left_eV_per_angstrom": 0.116, "dopants": {"Ba": {"effective_coordination_number": 5.54, "oxygen_bond_angstrom": 2.713, "share_of_its_oxygens_on_Si": 0.68, "share_of_its_oxygens_on_Hf": 0.47}, "Sr": {"effective_coordination_number": 5.72, "oxygen_bond_angstrom": 2.531, "share_of_its_oxygens_on_Si": 0.24, "share_of_its_oxygens_on_Hf": 0.81}}, "Si_O_Si_bridges": 42, "oxygens_on_one_Si": 12, "O_O_bonds": 0}, "structure_from_the_learned_potentials": {"cell_angstrom": [10.5, 10.5, 29.0], "elements": "O O O O Si O O Si O Si O Si O O O O O Si Si O O Si Si Si O Si O O O Si O O O Si Si O O O Si O Si O O Si O Si O O Si O O O O O Si O O O O O O Si O Si Si O O O Si O O Si O O Hf O O O O O Hf O Hf Hf O O O Hf Hf O Hf Hf O O Hf Hf O O O O O O O O O Hf O O Hf Hf O O O O O O O Hf O O O Hf Hf Hf O Hf Hf O O O Hf O O O Hf O O O Hf O Hf O Hf O O Ba Ba Ba O Sr Ba O O O O O O Sr Sr Sr", "tags": "1110101011001110101010100111111101010000011100000000000110011100111100011122121222121121222221111111221212212122121121211121112222122112211121221111111111111111", "positions_angstrom": [[1.951, 9.604, 15.582], [8.137, 8.283, 9.789], [9.813, 1.878, 12.039], [5.884, 2.443, 5.491], [1.33, 0.544, 15.089], [0.564, 1.267, 5.406], [7.777, 0.115, 18.863], [8.22, 1.629, 8.291], [8.802, 5.886, 9.166], [3.997, 5.392, 10.525], [4.979, 0.571, 7.256], [3.121, 4.092, 7.674], [3.93, 10.148, 11.617], [0.292, 8.831, 9.804], [6.726, 2.942, 12.925], [8.508, 2.124, 5.251], [0.179, 4.33, 14.741], [9.2, 8.319, 5.868], [1.333, 7.893, 8.954], [8.0, 7.351, 5.262], [5.55, 0.875, 9.866], [5.835, 0.018, 8.509], [1.102, 4.812, 15.993], [1.862, 1.843, 8.768], [3.276, 1.653, 5.622], [4.319, 7.83, 9.038], [8.511, 2.162, 9.788], [3.362, 4.844, 9.102], [0.864, 6.349, 9.322], [5.341, 3.473, 12.393], [10.136, 4.233, 10.74], [4.829, 6.785, 10.149], [7.012, 6.582, 7.539], [10.071, 5.772, 10.152], [3.934, 6.487, 6.161], [2.809, 8.244, 9.566], [9.583, 1.3, 7.488], [5.411, 6.386, 5.466], [4.66, 1.943, 6.441], [0.157, 7.94, 5.219], [6.974, 6.236, 5.938], [9.379, 9.635, 11.836], [3.064, 1.622, 9.817], [9.853, 2.584, 10.576], [1.915, 0.639, 7.676], [9.534, 1.0, 5.884], [1.792, 3.168, 7.806], [2.84, 7.321, 5.301], [8.152, 7.243, 8.499], [7.395, 0.229, 8.103], [2.162, 9.77, 5.416], [4.149, 7.168, 7.602], [7.429, 4.682, 5.62], [3.195, 5.057, 6.386], [1.643, 8.293, 5.798], [9.966, 8.567, 15.0], [4.453, 4.144, 13.589], [9.048, 9.944, 5.617], [7.467, 2.858, 7.533], [9.815, 6.944, 11.35], [2.861, 5.683, 11.611], [9.611, 0.423, 12.89], [4.41, 3.12, 7.53], [1.981, 0.748, 6.031], [4.201, 0.988, 10.8], [0.602, 1.961, 9.779], [5.409, 9.001, 8.842], [0.575, 0.31, 13.606], [7.337, 3.072, 5.925], [9.196, 7.953, 7.471], [1.437, 8.235, 7.395], [9.485, 8.481, 10.72], [4.8, 9.986, 15.749], [0.584, 8.368, 20.157], [2.189, 0.466, 23.353], [0.437, 6.865, 23.777], [5.497, 3.433, 17.994], [2.193, 9.713, 21.769], [0.192, 0.476, 19.243], [5.69, 9.72, 21.766], [9.188, 0.467, 23.351], [5.69, 7.193, 21.966], [9.363, 9.476, 19.598], [5.689, 0.47, 23.35], [3.559, 5.669, 19.492], [6.811, 1.531, 16.473], [5.689, 1.943, 21.96], [6.883, 1.908, 18.432], [7.441, 8.307, 22.249], [7.44, 4.425, 23.722], [5.689, 5.72, 23.354], [0.441, 3.052, 22.251], [3.941, 4.424, 23.726], [0.394, 3.232, 19.983], [6.839, 6.408, 17.034], [0.252, 2.031, 18.066], [9.653, 8.678, 17.789], [2.498, 8.176, 17.752], [2.698, 4.486, 15.73], [2.25, 2.32, 18.267], [0.44, 4.422, 23.722], [9.19, 7.188, 21.956], [0.634, 4.132, 17.416], [7.443, 6.867, 23.776], [7.566, 8.444, 20.165], [7.44, 3.057, 22.248], [2.19, 7.186, 21.963], [8.842, 5.642, 17.02], [3.938, 8.305, 22.253], [9.313, 4.853, 18.741], [7.44, 9.675, 23.724], [0.438, 9.672, 23.72], [7.05, 3.12, 20.114], [2.19, 1.936, 21.962], [5.179, 0.655, 18.892], [3.949, 8.555, 20.106], [3.938, 6.865, 23.781], [5.561, 4.5, 19.632], [9.191, 1.939, 21.962], [7.254, 5.575, 19.011], [3.884, 3.178, 20.198], [2.164, 4.087, 19.474], [3.939, 3.056, 22.251], [4.456, 5.408, 15.213], [6.432, 5.061, 15.513], [2.265, 7.272, 19.552], [2.189, 5.716, 23.355], [5.689, 4.471, 21.768], [3.939, 1.616, 23.777], [3.941, 9.674, 23.726], [4.185, 8.327, 16.504], [7.439, 1.617, 23.775], [9.187, 9.716, 21.766], [0.235, 1.057, 16.231], [5.879, 9.382, 19.527], [9.191, 4.465, 21.765], [0.44, 1.614, 23.78], [0.839, 5.804, 19.304], [0.625, 8.321, 16.504], [5.848, 8.375, 17.822], [9.189, 5.718, 23.349], [8.858, 2.955, 18.081], [0.441, 8.302, 22.248], [2.192, 4.464, 21.77], [4.756, 6.309, 16.998], [2.619, 8.154, 12.599], [5.795, 0.337, 13.606], [1.953, 3.373, 13.032], [3.942, 7.274, 14.715], [2.784, 0.519, 19.85], [8.204, 3.091, 15.09], [7.283, 7.651, 15.625], [0.928, 6.432, 16.033], [5.196, 4.417, 11.068], [8.383, 0.52, 13.881], [4.425, 2.122, 11.974], [2.503, 1.593, 14.832], [8.005, 9.805, 16.242], [9.111, 6.489, 14.574], [4.148, 1.788, 16.659]]}, "structure_after_r2SCAN": {"cell_angstrom": [10.5, 10.5, 29.0], "elements": "O O O O Si O O Si O Si O Si O O O O O Si Si O O Si Si Si O Si O O O Si O O O Si Si O O O Si O Si O O Si O Si O O Si O O O O O Si O O O O O O Si O Si Si O O O Si O O Si O O Hf O O O O O Hf O Hf Hf O O O Hf Hf O Hf Hf O O Hf Hf O O O O O O O O O Hf O O Hf Hf O O O O O O O Hf O O O Hf Hf Hf O Hf Hf O O O Hf O O O Hf O O O Hf O Hf O Hf O O Ba Ba Ba O Sr Ba O O O O O O Sr Sr Sr", "tags": "1110101011001110101010100111111101010000011100000000000110011100111100011122121222121121222221111111221212212122121121211121112222122112211121221111111111111111", "positions_angstrom": [[2.171, 9.555, 15.182], [8.127, 8.279, 9.778], [9.863, 1.928, 12.002], [5.884, 2.443, 5.491], [1.549, 0.513, 14.768], [0.564, 1.267, 5.406], [7.982, 0.126, 18.477], [8.22, 1.629, 8.291], [8.828, 5.891, 9.132], [4.068, 5.382, 10.477], [4.979, 0.571, 7.256], [3.121, 4.092, 7.674], [3.903, 10.114, 11.49], [0.306, 8.826, 9.746], [6.932, 2.876, 12.585], [8.508, 2.124, 5.251], [0.362, 4.353, 14.364], [9.2, 8.319, 5.868], [1.367, 7.882, 8.949], [8.0, 7.351, 5.262], [5.567, 0.882, 9.838], [5.835, 0.018, 8.509], [1.273, 4.816, 15.63], [1.862, 1.843, 8.768], [3.276, 1.653, 5.622], [4.341, 7.826, 9.039], [8.524, 2.177, 9.769], [3.364, 4.87, 9.069], [0.894, 6.342, 9.293], [5.504, 3.41, 12.203], [10.163, 4.248, 10.681], [4.903, 6.771, 10.102], [7.012, 6.582, 7.539], [10.096, 5.781, 10.118], [3.934, 6.487, 6.161], [2.834, 8.23, 9.558], [9.583, 1.3, 7.488], [5.411, 6.386, 5.466], [4.66, 1.943, 6.441], [0.157, 7.94, 5.219], [6.974, 6.236, 5.938], [9.379, 9.702, 11.696], [3.086, 1.682, 9.79], [9.866, 2.609, 10.548], [1.915, 0.639, 7.676], [9.534, 1.0, 5.884], [1.792, 3.168, 7.806], [2.84, 7.321, 5.301], [8.152, 7.243, 8.499], [7.395, 0.229, 8.103], [2.162, 9.77, 5.416], [4.149, 7.168, 7.602], [7.429, 4.682, 5.62], [3.195, 5.057, 6.386], [1.643, 8.293, 5.798], [10.242, 8.536, 14.564], [4.676, 4.066, 13.423], [9.048, 9.944, 5.617], [7.467, 2.858, 7.533], [9.833, 6.962, 11.303], [2.956, 5.669, 11.577], [9.756, 0.431, 12.764], [4.41, 3.12, 7.53], [1.981, 0.748, 6.031], [4.206, 0.976, 10.749], [0.597, 1.948, 9.752], [5.424, 8.999, 8.817], [0.785, 0.284, 13.288], [7.337, 3.072, 5.925], [9.196, 7.953, 7.471], [1.437, 8.235, 7.395], [9.502, 8.497, 10.663], [4.957, 9.988, 15.423], [0.783, 8.368, 19.738], [2.395, 0.459, 22.93], [0.643, 6.858, 23.354], [5.707, 3.465, 17.575], [2.399, 9.706, 21.345], [0.39, 0.472, 18.859], [5.896, 9.713, 21.342], [9.394, 0.461, 22.928], [5.896, 7.186, 21.543], [9.57, 9.472, 19.206], [5.895, 0.463, 22.926], [3.754, 5.668, 19.106], [6.952, 1.526, 16.084], [5.895, 1.936, 21.536], [7.07, 1.91, 18.043], [7.647, 8.3, 21.826], [7.646, 4.418, 23.299], [5.895, 5.713, 22.931], [0.647, 3.046, 21.828], [4.147, 4.417, 23.302], [0.561, 3.254, 19.551], [7.086, 6.448, 16.665], [0.443, 2.034, 17.704], [9.838, 8.666, 17.392], [2.678, 8.197, 17.373], [2.865, 4.477, 15.404], [2.43, 2.329, 17.88], [0.646, 4.416, 23.299], [9.396, 7.181, 21.533], [0.767, 4.122, 17.021], [7.649, 6.86, 23.353], [7.775, 8.439, 19.744], [7.646, 3.05, 21.825], [2.396, 7.179, 21.54], [9.055, 5.657, 16.629], [4.144, 8.298, 21.83], [9.513, 4.826, 18.355], [7.646, 9.668, 23.301], [0.644, 9.665, 23.296], [7.25, 3.13, 19.692], [2.396, 1.929, 21.538], [5.373, 0.656, 18.487], [4.171, 8.545, 19.674], [4.144, 6.859, 23.358], [5.754, 4.525, 19.219], [9.397, 1.932, 21.538], [7.484, 5.58, 18.624], [4.106, 3.178, 19.773], [2.374, 4.09, 19.102], [4.145, 3.049, 21.827], [4.651, 5.407, 14.956], [6.654, 5.121, 15.148], [2.456, 7.269, 19.17], [2.395, 5.709, 22.931], [5.895, 4.464, 21.344], [4.145, 1.609, 23.354], [4.147, 9.667, 23.303], [4.395, 8.322, 16.186], [7.645, 1.61, 23.351], [9.393, 9.709, 21.343], [0.448, 0.978, 15.9], [6.096, 9.396, 19.137], [9.397, 4.458, 21.342], [0.646, 1.607, 23.357], [1.047, 5.804, 18.893], [0.819, 8.305, 16.135], [6.099, 8.393, 17.426], [9.395, 5.712, 22.925], [9.035, 2.93, 17.659], [0.647, 8.295, 21.825], [2.398, 4.458, 21.346], [4.985, 6.304, 16.724], [2.555, 8.218, 12.613], [6.024, 0.252, 13.357], [2.138, 3.352, 12.792], [4.151, 7.258, 14.423], [2.982, 0.489, 19.425], [8.388, 3.127, 14.805], [7.505, 7.688, 15.23], [1.147, 6.435, 15.659], [5.267, 4.357, 10.888], [8.58, 0.532, 13.799], [4.527, 2.078, 11.896], [2.702, 1.572, 14.517], [8.208, 9.815, 15.95], [9.274, 6.483, 14.187], [4.345, 1.82, 16.309]]}, "run_times": ["melt and quench of 2 cells with the learned potential PET-MAD, 64 runs (160 atoms): 2,020 to 5,320 s each on 4 vCPUs (AMD EPYC, Intel Xeon).", "r²SCAN relaxation, 127 runs (160 atoms): 115 to 1,219 s each on 16 vCPUs (AMD EPYC, Intel Xeon).", "HSE06 single point, 4 runs (160 atoms): 393 to 486 s each on 16 vCPUs (AMD EPYC)."]}